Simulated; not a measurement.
{"formula": "Zr3Br2Cl4", "space_group": "P3m1", "property": "relaxed structure and formation energy", "method": {"name": "r²SCAN+rVV10", "program": "dft", "known_error": "On layered crystals in our tests, it missed measured formation enthalpies by 0.08 eV per atom and volumes by 1.9% on average. Its competing phases and elements may have used any of our builds. Put on one zero, their energies agreed within 0.13 meV per atom in nine of ten, but about one magnetic run in fifty ended in another state."}, "notes": ["The hull is built from a list of measured and predicted phases of these elements, in the same method. Most of those were relaxed by a learned potential and then loosely by DFT, which in a few left the potential's cell as it was.", "In our tests the cohesive energies of 22 transition metals missed by 0.4 eV per atom on average, and a compound carries its elements' errors in proportion.", "A label such as Zr1 counts that element's sites, in the structure's order.", "The formation energy is relative to ω-Zr (lower in r²SCAN+rVV10 than its usual form), solid Br₂ and Cl₂ molecules.", "Our list of phases has no other structure of this formula, so none was compared."], "caution": "Some of these results are doubtful; see the notes after them.", "values": {"formation_energy_eV_per_atom": -1.849, "energy_above_hull_meV_per_atom": 16, "cohesive_energy_eV_per_atom": 4.76, "band_gap_eV": 0.69, "gap_is_direct": false, "least_direct_gap_eV": 1.48, "density_g_per_cm3": 4.59, "volume_Å3_per_atom": 23.14, "magnetic_order": "none", "dimensions_of_bonding": 2, "is_polar": true, "nearest_neighbours_Å": {"Zr–Cl": 2.61, "Zr–Br": 2.73}, "neighbours": {"Zr1": "6 Br at 2.73 Å and 6 Zr at 3.44 Å [ZrBr₆ trigonal prism]", "Zr2 and Zr3": "6 Cl at 2.61 Å and 6 Zr at 3.44 Å [ZrCl₆ trigonal prism]", "Br1 and Br2": "3 Zr at 2.73 Å", "Cl1, Cl2, Cl3 and Cl4": "3 Zr at 2.61 Å"}, "lowest_mixture_of_other_formulas": [{"formula": "ZrCl2", "space_group": "R3m", "share_of_atoms": 0.667, "formation_energy_eV_per_atom": -2.04, "structure_is_from": "the Materials Project"}, {"formula": "ZrBr2", "space_group": "R3m", "share_of_atoms": 0.333, "formation_energy_eV_per_atom": -1.515, "structure_is_from": "our own calculations"}], "energy_above_that_mixture_meV_per_atom": 16}, "structure": {"cell": {"a": 3.438, "c": 20.348}, "sites": [["Zr", "1a", 0, 0, 0], ["Zr", "1a", 0, 0, 0.3539], ["Zr", "1b", "1/3", "2/3", 0.67], ["Br", "1b", "1/3", "2/3", 0.0919], ["Br", "1b", "1/3", "2/3", 0.9081], ["Cl", "1a", 0, 0, 0.5868], ["Cl", "1a", 0, 0, 0.7532], ["Cl", "1b", "1/3", "2/3", 0.2707], ["Cl", "1b", "1/3", "2/3", 0.4372]], "relaxed_in": "r²SCAN+rVV10", "before_relaxation": {"source": "a calculated one from the Alexandria database", "space_group": "P3m1", "cell": {"a": 3.47, "c": 22.643}, "sites": [["Zr", "1a", 0, 0, 0], ["Zr", "1a", 0, 0, 0.3417], ["Zr", "1b", "1/3", "2/3", 0.6687], ["Br", "1b", "1/3", "2/3", 0.083], ["Br", "1b", "1/3", "2/3", 0.917], ["Cl", "1a", 0, 0, 0.5936], ["Cl", "1a", 0, 0, 0.7438], ["Cl", "1b", "1/3", "2/3", 0.2666], ["Cl", "1b", "1/3", "2/3", 0.4169]]}}, "notes_on_the_results": {"notes": ["DFT reaches this structure both by itself and after a learned potential has taken the relaxation's first steps. No distortion of lower symmetry was looked for, except any that an order of spins or orbitals brings, so the crystal may be unstable against one.", "With a gap as narrow as this crystal's, r²SCAN+rVV10 can put the wrong valley lowest, as it does in Ge.", "The crystal's relaxation moved far from the starting structure.", "Through its 6 Br, Zr1 shares edges with 6 Zr. Through their 6 Cl, Zr2 and Zr3 each share edges with 6 Zr.", "The strongest bonds, judged by their lengths, form layers, and the shortest contact between those is Cl–Cl at 3.63 Å.", "No lower state came from starting with parallel or opposed spins.", "The band gap is indirect, from H to a point near k = (0.13, 0.13, 0). The least direct gap lies at A. Here k is in the reciprocal axes of the conventional cell.", "At its size, the gap in r²SCAN+rVV10 is typically 20 to 40% too narrow, by our tests, and can be under half the real one."]}, "run_times": {"relaxation_and_ground_state": ["The learned potential PET-MAD, first guess at the structure, which DFT may not use (9 atoms): 9 s on 4 vCPUs (Intel Xeon).", "r²SCAN+rVV10 single point, 6 runs (9 atoms): from 5 s (128 k-points, light settings) to 10 s (288 k-points) on 4 vCPUs (AMD EPYC), summing to 47 s.", "r²SCAN+rVV10 single point (18 atoms, 64 k-points, spin-polarised, light settings): 12 s on 16 vCPUs (Intel Xeon).", "r²SCAN+rVV10 relaxation, 2 runs (9 atoms): 4 s (225 k-points, 2 steps) and 6 s (144 k-points, 6 steps) on 16 vCPUs (AMD EPYC).", "r²SCAN+rVV10 relaxation, 2 runs (9 atoms): 10 s (49 k-points, 6 steps) and 11 s (98 k-points, 3 steps) on 4 vCPUs (AMD EPYC).", "r²SCAN+rVV10 single point with band energies (9 atoms, 144 k-points, bands at 102 k-points): 8 s on 16 vCPUs (AMD EPYC).", "r²SCAN+rVV10 single point with band energies, 2 runs (9 atoms, 144 k-points): 7 s (bands at 12 k-points) and 16 s (bands at 56 k-points) on 4 vCPUs (AMD EPYC).", "Together these used 15 vCPU-minutes."]}}